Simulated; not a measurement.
{"formula": "MgCoMnF6", "space_group": "P-31c", "property": "band gap", "method": {"name": "HSE06, without phonons or spin–orbit coupling", "program": "dft", "known_error": "In our tests on 44 magnetic insulators of 3d metals, HSE06 missed the measured gap, mostly an edge of absorption, by 0.7 eV on average, and was usually too wide."}, "notes": ["The least direct gap is taken within one spin.", "Excitations within a partly filled d shell can absorb light far below this gap.", "The remaining notes are on the crystal's structure and ground state.", "r²SCAN+U can choose the wrong magnetic order, or give one to a crystal that really has none."], "structure": {"cell": {"a": 5.193, "c": 9.076}, "sites": [["Mg", "2c", "1/3", "2/3", 0.25], ["Co", "2d", "2/3", "1/3", 0.25], ["Mn", "2b", 0, 0, 0], ["F", "12i", 0.0088, 0.3459, 0.1331]], "relaxed_in": "r²SCAN+U (U = 2.3 eV on Co and 1.7 eV on Mn)", "starting_structure": "a calculated one from the Alexandria database"}, "values": {"band_gap_eV": 4.93, "gap_type": "indirect, but nearly direct", "valence_top_at": "M", "conduction_bottom_at": "Γ", "least_direct_gap_eV": 4.95, "least_direct_gap_at": "Γ", "sizes_of_the_largest_moments_within_atomic_spheres_μB": {"Mn": 4.32, "Co": 2.65}}, "ground_state": {"method": "r²SCAN+U", "program": "dft", "energy_above_hull_meV_per_atom": 19, "band_gap_eV": 3.63, "magnetic_order": "ferrimagnetic"}, "notes_on_the_results": {"notes": ["Both edges belong to the majority spin."]}, "run_times": {"this_property": ["HSE06 single point (18 atoms, 32 k-points, spin-polarised): 27 s on 16 vCPUs (AMD EPYC)."]}}